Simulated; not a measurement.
{"formula": "SrAuSb", "space_group": "P6_3/mmc", "property": "Mössbauer parameters", "of": {"nucleus": "197Au"}, "method": {"name": "r²SCAN+rVV10", "program": "dft", "known_error": "Those of linear gold(I) were 11 to 38% too small, and those of square-planar gold(III) up to 1.9 mm/s off, most of all where the measured one is near zero."}, "notes": ["Spin–orbit coupling is left out, which can move the gradients at and beside Au and Sb. In our tests it moved some heavy elements' by next to nothing, and Bi's in Bi₂Se₃ by over half.", "The line was fitted to shifts from −1.47 to +2.45 mm/s, so one outside that range may be further off."], "caution": "The crystal's structure or ground state is in some doubt; see the notes after the results.", "structure": {"cell": {"a": 4.7, "c": 8.68}, "sites": [["Sr", "2a", 0, 0, 0], ["Au", "2c", "1/3", "2/3", 0.25], ["Sb", "2d", "1/3", "2/3", 0.75]], "relaxed_in": "r²SCAN+rVV10", "starting_structure": "a calculated one from the Open Quantum Materials Database"}, "values": {"sites": {"Au": {"isomer_shift_mm_per_s": null, "quadrupole_splitting_mm_per_s": 4.22, "Vzz_1e21_V_per_m2": 39.8, "asymmetry": 0, "Vzz_axis": "along c"}}}, "ground_state": {"method": "r²SCAN+rVV10", "program": "dft", "energy_above_hull_meV_per_atom": 0, "magnetic_order": "none"}, "notes_on_the_results": {"notes": ["The parameters are for atoms at rest. Velocities are for the γ ray of 77.3 keV. The splitting has the sign of eQVzz, for the ground level's tabulated quadrupole moment Q of +547 mb (Stone, IAEA, INDC(NDS)-0833, 2021).", "At Au the isomer shift comes out as +2.97 mm/s.", "By Löwdin's projections in the DFT code, Au's d orbitals hold 9.69 electrons, and dxy + dx²−y² − (dxz + dyz)/2 − dz² is −0.06, with z along the axis of Vzz. These counts move charge from anions to cations, so they compare only between sites with like neighbours, and to about 0.03 electron. A positive imbalance makes Vzz more positive, but uneven p orbitals, which aren't counted, often outweigh it.", "The isomer shift is against a source in Pt, from the density at the nucleus by a straight line that is fitted to the measured shifts of 12 sites. It misses those by nearly a fifth of their range, so the shift isn't given as a value.", "The remaining notes are on the crystal's structure and ground state.", "The crystal's relaxation began in space group P6_3mc with 6 atoms in the primitive cell, and ended within 0.03 Å of the higher symmetry of space group P6_3/mmc.", "Learned potentials relaxed some other structures of this formula and put them higher, and DFT didn't calculate them, so one may still be lower."]}, "run_times": {"this_property": ["r²SCAN+rVV10 single point with electric field gradients (6 atoms, 3,000 k-points): 36 s on 4 vCPUs (Intel Xeon).", "r²SCAN+rVV10 single point with electric field gradients on a coarser k-mesh as a check (6 atoms, 1,568 k-points): 20 s on 4 vCPUs (Intel Xeon).", "r²SCAN+rVV10 single point (6 atoms, 726 k-points): 15 s on 4 vCPUs (AMD EPYC).", "Together these used 4.7 vCPU-minutes."]}}